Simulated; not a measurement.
{"formula": "BN", "crystal": "cubic BN", "space_group": "F-43m", "property": "how much a point defect lowers the lattice thermal conductivity", "of": {"defect": "Zn on B's site", "site": "4a (0, 0, 0)", "charge": 1, "unpaired_electrons": 2, "guest's_distance_from_that_site_in_r²SCAN_Å": 0.02, "masses_amu": {"Zn": 65.4, "B": 10.8}, "1e20_per_cm3_as_percent_of_the_atoms": 0.059}, "series": ["Defects on B's site in cubic BN, at a charge of +1, as scatterers of heat", "Zn on B's site in cubic BN, at each charge, as a scatterer of heat", "Zn on B's site in different crystals, at a charge of +1, as a scatterer of heat"], "method": {"programs": "VASP 6.6.1 for the forces, phono3py 4.13 for three-phonon scattering and the Boltzmann equation, FourPhonon 1.3 for four-phonon scattering, and our own scripts for the sum over the three lowest branches, isotope scattering (by Tamura's formula), relaxations, force constants and T-matrix", "steps": ["The defect's spin and starting structure were taken from a separate search of ours in VASP, among several structures.", "It was relaxed in r²SCAN in supercells of 64 and 216 sites, and from r²SCAN's structure in HSE06 and in PBEsol in 64, each at that method's own lattice constants, in a uniform background charge, with its spin held. Its distances and stretching constants are given for the large supercell in r²SCAN, and for the small one in the other two. ", "In each of those, force constants were calculated for the guest and its first neighbours, and for any far-moved or spin-bearing atoms and their neighbours, by moves of ±0.02 Å, with symmetry used for equivalent atoms. In r²SCAN's small supercell that was done for the nearest 17 atoms, out to about the second neighbours, and every method takes the outer ones' part from there. HSE06 and PBEsol take the change from the small supercell to the large one from r²SCAN. Further out, to about 7 Å, the change in the force constants comes from the defect's strain and the pure crystal's third-order constants.", "Each phonon's rate of scattering is the T-matrix's, which holds to all orders for one defect in an endless crystal (after Mingo and others, 2010). It's averaged over the defect's orientations, multiplied by the concentration, and added to the phonon's other rates. A rate that is given for a frequency is a weighted mean over the phonons within about 12% of it, each scaled to it as the fourth power (or within about 20% and as the square, for the pure crystal's). So near a sharp resonance it can be far from the rate at that very frequency. Mass and bonds interfere, so their separate parts don't add up to the whole. A resonance here is a frequency at which one scattering channel's phase shift rises through an odd multiple of π/2, where that channel scatters as strongly as it can. It may be sharp or very broad, and is counted only if the shift goes on by at least 0.1π before it falls back. The shifts are found with the crystal's spectrum smoothed over about 0.2% of its highest frequency, so a resonance that needs a sharper feature of that spectrum, such as a flat band's edge, isn't counted. In 200 tests on coarser grids of frequencies and wavevectors, 96% gave the same result within 3%. In the others the lowest resonance moved by up to 60%, or was found on only one grid.", "The pure crystal was relaxed in each method, at 0 K and with no thermal expansion. HSE06's was relaxed in r²SCAN with the hybrid's change in the forces and stress added, as found in a supercell of 64 atoms.", "Its harmonic force constants come from moving each atom by ±0.02 Å, in r²SCAN in a supercell of 216 atoms. HSE06's and PBEsol's are those, plus the method's own difference from r²SCAN in 64 atoms. Each supercell has one k-point, away from Γ, and a cutoff of 420 eV. The dipoles' long-range part has VASP's Born charges in PBEsol, and the electronic permittivity in r²SCAN from our DFT code. It's multiplied by 0.97 in HSE06 and 0.83 in PBEsol, as fitted to their distant force constants.", "Its third- and fourth-order constants were fitted to the forces in small, randomly shaken supercells, in r²SCAN and in PBEsol. HSE06 has no fit of its own. It takes r²SCAN's, with the third order multiplied by 1.06, the ratio of the two methods' cubic forces in one shaken supercell.", "The conductivity is the lattice's alone, with three-phonon, four-phonon and natural isotope scattering, and is a mean over directions unless one is named. Relaxation times were summed over a mesh of 29,791 wavevectors, except in the three lowest branches, which our own script summed over 6,000 distinct ones that crowd towards Γ. There the three- and four-phonon rates are interpolated, with the three-phonon ones near Γ calculated on meshes two and four times as fine. For longer waves than were calculated, both are taken to fall as the square of the frequency. What the full solution of the Boltzmann equation adds to the relaxation times' result was taken from a mesh of 9,261 wavevectors, and the tunnelling between branches was added."], "known_error": "This method missed our pass mark against measurements at 300 K. For 11 impurities that give few free carriers, r²SCAN's added thermal resistivity is typically off by a factor of 1.6, either way, where the mark was 1.5. The worst three are off by 2.5 to 3, and the conductivity itself typically by 22%. Of 21 pairs of their samples that differ clearly, 15 are in the right order. A twelfth impurity gave no result. It's much worse for dopants that give free carriers. For five in Si, 3C-SiC and GaN, the measured added resistivity is typically four times r²SCAN's, and can be far more, probably because the carriers' own scattering is left out. So these values aren't those of a crystal with that many free carriers. The change in the force constants is cut off beyond the nearest atoms, in every method alike. Against r²SCAN's own forces for a frozen sound wave, on ten dopants, that put the bonds' part of the scattering off by about 10% in the middle of the acoustic band, and by a typical factor of 1.5 (2.7 at worst) at the lowest frequencies tested, either way. Against published calculations of 12 defects, r²SCAN's added resistivity is within 40% for nine. For three shallow dopants it's about two to four times smaller than theirs, which we haven't explained."}, "results": {"r²SCAN": {"mean_conductivity_at_300_K_without_free_carriers_W_per_m_K": {"pure": 788, "1e17 per cm³": 783, "1e18 per cm³": 750, "1e19 per cm³": 597, "1e20 per cm³": 291, "1e21 per cm³": 86.1}, "defects_per_cm3_that_lower_it_by": {"a tenth": 2.5e+18, "half": 4.8e+19}, "with_1e20_defects_per_cm3": {"fall_at_300_K_percent": 63, "added_thermal_resistivity_at_300_K_m_K_per_kW": 2.2, "conductivity_at_300_K_with_part_of_the_scattering_W_per_m_K": {"the change of mass alone": 344, "the change of the bonds alone": 354}, "other_conductivities_W_per_m_K": {"at 200 K": {"pure": 1530, "with_defects": 411}, "at 400 K": {"pure": 588, "with_defects": 265}, "at 600 K": {"pure": 414, "with_defects": 231}, "with boundaries that limit free paths to 20 nm, at 300 K": {"pure": 67.5, "with_defects": 54.3}, "with boundaries that limit free paths to 100 nm, at 300 K": {"pure": 216, "with_defects": 125}, "with boundaries that limit free paths to 1000 nm, at 300 K": {"pure": 535, "with_defects": 202}}, "below_which_half_of_the_heat_is_carried_by_relaxation_times_at_300_K": {"frequency_THz": {"pure": 11}, "free_path_nm": {"pure": 270}}, "mean_scattering_rates_of_phonons_at_300_K_per_ns": {"3 THz": {"by_the_defects": 1.1, "by_their_mass_alone": 0.52, "by_their_bonds_alone": 0.38, "in_the_pure_crystal": 5.4}, "4 THz": {"by_the_defects": 5.4, "by_their_mass_alone": 2.1, "by_their_bonds_alone": 1.3, "in_the_pure_crystal": 9.0}, "6 THz": {"by_the_defects": 360, "by_their_mass_alone": 22, "by_their_bonds_alone": 8.0, "in_the_pure_crystal": 19}, "8 THz": {"by_the_defects": 210, "by_their_mass_alone": 280, "by_their_bonds_alone": 33, "in_the_pure_crystal": 27}, "12 THz": {"by_the_defects": 130, "by_their_mass_alone": 120, "by_their_bonds_alone": 200, "in_the_pure_crystal": 39}, "16 THz": {"by_the_defects": 120, "by_their_mass_alone": 65, "by_their_bonds_alone": 140, "in_the_pure_crystal": 69}}}, "lowest_resonance": {"frequency_THz": 6.4}, "the_guest's_neighbours": [{"to": "1 N", "distance_Å": 1.79, "stretching_constant_eV_per_Å2": 21.2}, {"to": "3 N", "distance_Å": 1.83, "stretching_constant_eV_per_Å2": 14.4}], "B's_neighbours_in_the_pure_crystal": [{"to": "4 N", "distance_Å": 1.56, "stretching_constant_eV_per_Å2": 9.3}], "principal_stiffnesses_against_moving_that_atom_alone_eV_per_Å2": {"Zn": [24.2, 24.2, 32.7], "B in the pure crystal": [33.1, 33.1, 33.1]}}, "HSE06": {"mean_conductivity_at_300_K_without_free_carriers_W_per_m_K": {"pure": 879, "1e17 per cm³": 873, "1e18 per cm³": 832, "1e19 per cm³": 655, "1e20 per cm³": 316, "1e21 per cm³": 94.5}, "defects_per_cm3_that_lower_it_by": {"a tenth": 2.3e+18, "half": 4.4e+19}, "with_1e20_defects_per_cm3": {"fall_at_300_K_percent": 64, "added_thermal_resistivity_at_300_K_m_K_per_kW": 2.0, "conductivity_at_300_K_with_part_of_the_scattering_W_per_m_K": {"the change of mass alone": 371, "the change of the bonds alone": 384}, "other_conductivities_W_per_m_K": {"at 200 K": {"pure": 1720, "with_defects": 450}, "at 400 K": {"pure": 651, "with_defects": 287}, "at 600 K": {"pure": 460, "with_defects": 253}, "with boundaries that limit free paths to 20 nm, at 300 K": {"pure": 69.4, "with_defects": 56.2}, "with boundaries that limit free paths to 100 nm, at 300 K": {"pure": 226, "with_defects": 131}, "with boundaries that limit free paths to 1000 nm, at 300 K": {"pure": 579, "with_defects": 214}}, "below_which_half_of_the_heat_is_carried_by_relaxation_times_at_300_K": {"frequency_THz": {"pure": 11}, "free_path_nm": {"pure": 310}}, "mean_scattering_rates_of_phonons_at_300_K_per_ns": {"3 THz": {"by_the_defects": 1.1, "by_their_mass_alone": 0.5, "by_their_bonds_alone": 0.37, "in_the_pure_crystal": 4.7}, "4 THz": {"by_the_defects": 5.5, "by_their_mass_alone": 1.9, "by_their_bonds_alone": 1.2, "in_the_pure_crystal": 8.4}, "6 THz": {"by_the_defects": 430, "by_their_mass_alone": 20, "by_their_bonds_alone": 7.7, "in_the_pure_crystal": 16}, "8 THz": {"by_the_defects": 190, "by_their_mass_alone": 240, "by_their_bonds_alone": 32, "in_the_pure_crystal": 23}, "12 THz": {"by_the_defects": 130, "by_their_mass_alone": 130, "by_their_bonds_alone": 220, "in_the_pure_crystal": 35}, "16 THz": {"by_the_defects": 120, "by_their_mass_alone": 67, "by_their_bonds_alone": 150, "in_the_pure_crystal": 65}}}, "lowest_resonance": {"frequency_THz": 6.3}, "the_guest's_neighbours": [{"to": "1 N", "distance_Å": 1.78, "stretching_constant_eV_per_Å2": 22.5}, {"to": "3 N", "distance_Å": 1.83, "stretching_constant_eV_per_Å2": 14.3}], "B's_neighbours_in_the_pure_crystal": [{"to": "4 N", "distance_Å": 1.56, "stretching_constant_eV_per_Å2": 10.5}], "principal_stiffnesses_against_moving_that_atom_alone_eV_per_Å2": {"Zn": [22.6, 22.6, 33.1], "B in the pure crystal": [34.8, 34.8, 34.8]}}, "PBEsol": {"mean_conductivity_at_300_K_without_free_carriers_W_per_m_K": {"pure": 844, "1e17 per cm³": 838, "1e18 per cm³": 799, "1e19 per cm³": 629, "1e20 per cm³": 303, "1e21 per cm³": 90.6}, "defects_per_cm3_that_lower_it_by": {"a tenth": 2.3e+18, "half": 4.4e+19}, "with_1e20_defects_per_cm3": {"fall_at_300_K_percent": 64, "added_thermal_resistivity_at_300_K_m_K_per_kW": 2.1, "conductivity_at_300_K_with_part_of_the_scattering_W_per_m_K": {"the change of mass alone": 358, "the change of the bonds alone": 370}, "other_conductivities_W_per_m_K": {"at 200 K": {"pure": 1640, "with_defects": 432}, "at 400 K": {"pure": 626, "with_defects": 274}, "at 600 K": {"pure": 436, "with_defects": 238}, "with boundaries that limit free paths to 20 nm, at 300 K": {"pure": 69.5, "with_defects": 55.9}, "with boundaries that limit free paths to 100 nm, at 300 K": {"pure": 225, "with_defects": 129}, "with boundaries that limit free paths to 1000 nm, at 300 K": {"pure": 566, "with_defects": 208}}, "below_which_half_of_the_heat_is_carried_by_relaxation_times_at_300_K": {"frequency_THz": {"pure": 11}, "free_path_nm": {"pure": 290}}, "mean_scattering_rates_of_phonons_at_300_K_per_ns": {"3 THz": {"by_the_defects": 1.2, "by_their_mass_alone": 0.55, "by_their_bonds_alone": 0.43, "in_the_pure_crystal": 5.2}, "4 THz": {"by_the_defects": 6.0, "by_their_mass_alone": 2.2, "by_their_bonds_alone": 1.5, "in_the_pure_crystal": 9.2}, "6 THz": {"by_the_defects": 430, "by_their_mass_alone": 24, "by_their_bonds_alone": 9.4, "in_the_pure_crystal": 17}, "8 THz": {"by_the_defects": 180, "by_their_mass_alone": 300, "by_their_bonds_alone": 39, "in_the_pure_crystal": 23}, "12 THz": {"by_the_defects": 130, "by_their_mass_alone": 110, "by_their_bonds_alone": 210, "in_the_pure_crystal": 37}, "16 THz": {"by_the_defects": 110, "by_their_mass_alone": 68, "by_their_bonds_alone": 130, "in_the_pure_crystal": 69}}}, "lowest_resonance": {"frequency_THz": 6.3}, "the_guest's_neighbours": [{"to": "1 N", "distance_Å": 1.78, "stretching_constant_eV_per_Å2": 20.8}, {"to": "3 N", "distance_Å": 1.82, "stretching_constant_eV_per_Å2": 15.3}], "B's_neighbours_in_the_pure_crystal": [{"to": "4 N", "distance_Å": 1.56, "stretching_constant_eV_per_Å2": 10.0}], "principal_stiffnesses_against_moving_that_atom_alone_eV_per_Å2": {"Zn": [23.9, 23.9, 31.2], "B in the pure crystal": [33.0, 33.0, 33.0]}}}, "agreement": "At 300 K, 1e20 of these defects per cm³ lower the mean conductivity by 63% in r²SCAN, 64% in HSE06 and 64% in PBEsol. So the methods agree closely on the added resistivity, whose largest value is 1.07 times the smallest. Beside that of the B that it replaces, the guest's mean stiffness is 18% lower in r²SCAN, 25% lower in HSE06 and 20% lower in PBEsol. In every method the changes of mass and of the bonds scatter about equally. The lowest resonance is at 6.4 THz in r²SCAN, 6.3 THz in HSE06 and 6.3 THz in PBEsol.", "structure": {"host": {"cell_in_Å": {"r²SCAN": {"a": 3.613}, "HSE06": {"a": 3.597}, "PBEsol": {"a": 3.607}}, "sites_in_r²SCAN": [["B", "4a", 0.0, 0.0, 0.0], ["N", "4c", 0.25, 0.25, 0.25]], "starting_structure": "a measured one from the Crystallography Open Database"}, "the_guest's_place_in_r²SCAN_as_fractions_of_the_cell": [0.997, 0.997, 0.003], "nearby_atoms_in_r²SCAN_in_Å_from_the_guest_with_x_along_a_and_y_in_the_plane_of_a_and_b": [["Zn", 0.0, 0.0, 0.0], ["N", -1.03, -1.03, 1.03], ["N", 1.07, 1.07, 1.03], ["N", -1.03, 1.07, -1.07], ["N", 1.07, -1.03, -1.07], ["B", -1.83, -1.83, 0.02], ["B", -0.02, -1.83, 1.83], ["B", -1.83, -0.02, 1.83], ["B", -1.83, 0.02, -1.85], ["B", 1.85, 0.02, 1.83], ["B", 1.85, -1.83, -0.02], ["B", 0.02, -1.83, -1.85], ["B", -1.83, 1.85, -0.02], ["B", 0.02, 1.85, 1.83], ["B", 1.86, 1.86, 0.0], ["B", 0.0, 1.86, -1.86], ["B", 1.86, 0.0, -1.86]]}, "notes": {"on all the methods": ["These values are for this defect alone, spread at random, with no clusters or precipitates. The higher concentrations may be far more than the crystal can dissolve.", "A charged defect comes with free carriers or with other defects that balance its charge, and their own scattering is left out, as is any heat that carriers conduct. For a shallow dopant, the free carriers can scatter more than the dopant does.", "The charge's pull on the ions is included only within the supercell. In 16 tests in r²SCAN, carrying it on to 11 Å by Coulomb's law typically raised the added resistivity by about 10% (from −4 to +21%), so it's probably a little low here, unless other charges screen that pull. The rates at the lowest frequencies typically rose by half, and at most nearly threefold, while some others fell. In 56 more tests it moved the lowest resonance by over 10% in about a tenth, and at most by a factor of two.", "Scattering by the defect's spin, or by its hopping between equivalent distortions, is left out.", "Spin–orbit coupling is left out.", "In r²SCAN, the added resistivity at 1e20 per cm³ changes by 1.8% without the finest mesh of wavevectors, by relaxation times, and by 0.33% if the second neighbours' own force constants come from the strain alone.", "The pure crystal's own force constants and scattering rates were calculated once beforehand, in 86 core-hours, which the runs below leave out.", "VASP prints its BRMIX warning once in a charged cell's first, rough run, since that starts from neutral atoms' density. That one is harmless."], "on r²SCAN": ["Its highest filled level lies only 0.29 eV below the lowest empty one of that spin. The force constants are sensitive to that gap, and phonons may also scatter by exciting the electrons, which is left out."]}, "run_times": ["r²SCAN relaxation in VASP, 3 runs (64 to 216 atoms): 370 to 1,602 s each on 32 vCPUs (AMD EPYC, Intel Xeon).", "r²SCAN relaxation in VASP, 2 runs (64 atoms): 182 to 287 s each on 16 vCPUs (AMD EPYC, Intel Xeon).", "r²SCAN force constants in VASP (64 atoms): 1,326 s on 16 vCPUs (AMD EPYC).", "the change in the force constants, and the supercell's stability, 4 runs: 2 s each on 4 vCPUs (AMD EPYC, Intel Xeon).", "r²SCAN force constants in VASP, 3 runs (216 atoms): 1,162 to 2,637 s each on 32 vCPUs (AMD EPYC, Intel Xeon).", "the T-matrix, and the Boltzmann equation in phono3py, 3 runs: 350 to 453 s each on 16 vCPUs (AMD EPYC).", "the scattering's phase shifts, for any resonances, 3 runs: 74 to 104 s each on 16 vCPUs (AMD EPYC).", "HSE06 relaxation in VASP (64 atoms): 340 s on 16 vCPUs (AMD EPYC).", "HSE06 single point, with the orbitals' phases, in VASP (64 atoms): 139 s on 16 vCPUs (AMD EPYC).", "HSE06 force constants in VASP (64 atoms): 1,358 s on 16 vCPUs (Intel Xeon).", "PBEsol relaxation in VASP (64 atoms): 652 s on 16 vCPUs (Intel Xeon).", "PBEsol force constants in VASP (64 atoms): 547 s on 16 vCPUs (AMD EPYC)."]}